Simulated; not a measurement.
{"series": "Zr(CH3O)(MeCp)2(CH2)* (MeCp is methylcyclopentadienyl, C6H7), on the clean faces of conductors", "what_changes": "the face", "about": "These values are gathered from the members' own records, and the series may have further members that aren't given here. A pair of members is compared in the methods that have both. The methods disagree on it if two put it in opposite orders, each by more than any stated margin, and it's otherwise too close to tell if one is within that margin. Signs are counted likewise. A percentage is null where the mean size is within the margin. Agreement between methods doesn't show that they're right.", "quantities": [{"quantity": "the energy of Zr(solid) + 14 CH4(g) + H2O(g) → Zr(CH3O)(MeCp)2(CH2)* + 19.5 H2(g), in eV", "methods_and_checks": ["Plane-wave PAW DFT. rev-vdW-DF2 made the structures and vibrations, from starts that learned potentials proposed, and r²SCAN+rVV10, optB88-vdW and RPBE are single points on those structures. optB88-vdW is close kin to rev-vdW-DF2, so their agreement shows little, and RPBE has no dispersion, so it binds large fragments too weakly. A star marks what is adsorbed. Each fragment is alone in its cell on a clean face, where a film that grows is crowded and rough. Energies are electronic, with no zero-point energy unless they say so. Against 9 binding energies of H, O and small molecules on Ru, Rh and Ir, derived from measurements, the mean absolute error was 0.33 eV (29% of the mean size) in rev-vdW-DF2, 0.49 (43%) in r²SCAN+rVV10, 0.33 (29%) in optB88-vdW and 0.29 (25%) in RPBE. In rev-vdW-DF2, all of them were too strong. RPBE's error is mostly that of NH₃ and two alkanes, which it binds too weakly or not at all. In rev-vdW-DF2, 7 differences between them of over 0.2 eV (0.61 on average) were 25% off, and 100% had the right sign. So rev-vdW-DF2 missed our pass mark (0.2 eV and 25%, with differences under 50% off and 85% right in sign). Trends between faces are barely tested. No measured case had a halogen, a precursor or a large ligand, or was on Mo or a compound. In all 26 whole reactions that were checked against tabulated enthalpies (of metal halides, carbonyls and RuO₄), all four methods put the way from the gaseous precursor to the film too far uphill, by a mean 1.6 to 1.9 eV a molecule (47% to 57% of the mean size). Their spread doesn't show this error, and how it's shared among the steps is unknown."], "members": [{"member": "D0₂₃-ZrAl₃(110)", "rev-vdW-DF2": 9.46, "r²SCAN+rVV10": 10.83, "optB88-vdW": 9.08, "RPBE": 13.6}, {"member": "ZrSi₂(021)", "rev-vdW-DF2": 9.49, "r²SCAN+rVV10": 10.86, "optB88-vdW": 9.09, "RPBE": 13.54}], "agreement": {"margin": 0.05, "all methods but RPBE": {"on_each_member's_sign": {"agree": 2, "disagree": 0}, "on_each_pair's_order": {"agree": 0, "disagree": 0, "too_close_to_tell": 1}}, "all methods": {"on_each_member's_sign": {"agree": 2, "disagree": 0}, "on_each_pair's_order": {"agree": 0, "disagree": 0, "too_close_to_tell": 1}}, "r²SCAN+rVV10 against rev-vdW-DF2": {"on_each_member's_sign": {"agree": 2, "disagree": 0}, "on_each_pair's_order": {"agree": 0, "disagree": 0, "too_close_to_tell": 1}, "mean_difference": 1.37, "mean_absolute_difference_as_percent_of_the_mean_size": 14.5, "mean_absolute_difference_in_changes_between_members_as_percent_of_their_mean_size": null}, "optB88-vdW against rev-vdW-DF2": {"on_each_member's_sign": {"agree": 2, "disagree": 0}, "on_each_pair's_order": {"agree": 0, "disagree": 0, "too_close_to_tell": 1}, "mean_difference": -0.39, "mean_absolute_difference_as_percent_of_the_mean_size": 4.1, "mean_absolute_difference_in_changes_between_members_as_percent_of_their_mean_size": null}, "RPBE against rev-vdW-DF2": {"on_each_member's_sign": {"agree": 2, "disagree": 0}, "on_each_pair's_order": {"agree": 0, "disagree": 0, "too_close_to_tell": 1}, "mean_difference": 4.09, "mean_absolute_difference_as_percent_of_the_mean_size": 43.2, "mean_absolute_difference_in_changes_between_members_as_percent_of_their_mean_size": null}}}]}